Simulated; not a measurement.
{"formula": "CuZn5", "space_group": "Pmma", "property": "electric field gradients and quadrupole couplings", "method": {"name": "r²SCAN", "program": "dft", "known_error": "In our tests on 74 crystals, 83 quadrupole couplings of various elements lay typically 10% from the measured ones, and within 25% four times in five, though small ones can be far off."}, "notes": ["The gradients are for atoms at rest. Vzz is the tensor's principal value of largest size. A coupling is the size of eQVzz/h, for the isotope's tabulated quadrupole moment Q (Stone, IAEA, INDC(NDS)-0833, 2021). A site's number counts its element's sites in the structure's order."], "caution": "Some of these results are doubtful; see the notes after them.", "values": {"sites": {"Cu": {"Vzz_1e21_V_per_m2": -1.39, "asymmetry": 0.0, "Vzz_axis": "along b (towards a neighbouring Cu)", "isotope": "63Cu", "quadrupole_coupling_size_MHz": 7.41, "highest_NQR_line_MHz": 3.71}, "Zn1": {"Vzz_1e21_V_per_m2": -1.09, "asymmetry": 0.11, "isotope": "67Zn", "quadrupole_coupling_size_MHz": 3.23, "highest_NQR_line_MHz": 0.967}, "Zn2": {"Vzz_1e21_V_per_m2": -1.3, "asymmetry": 0.43, "isotope": "67Zn", "quadrupole_coupling_size_MHz": 3.83, "highest_NQR_line_MHz": 1.11}, "Zn3": {"Vzz_1e21_V_per_m2": -1.37, "asymmetry": 0.41, "isotope": "67Zn", "quadrupole_coupling_size_MHz": 4.06, "highest_NQR_line_MHz": 1.18}}}, "structure": {"cell": {"a": 12.687, "b": 2.716, "c": 4.677}, "sites": [["Cu", "2e", 0.25, 0, 0.1648], ["Zn", "2f", 0.25, 0.5, 0.6691], ["Zn", "4i", 0.0841, 0, 0.8354], ["Zn", "4j", 0.0869, 0.5, 0.3302]], "relaxed_in": "r²SCAN", "starting_structure": "a calculated one from the Alexandria database"}, "ground_state": {"method": "r²SCAN", "program": "dft", "energy_above_hull_meV_per_atom": 8, "magnetic_order": "none"}, "notes_on_the_results": {"notes": ["By Löwdin's projections, Cu's d orbitals hold 9.82 electrons, and dxy + dx²−y² − (dxz + dyz)/2 − dz² is −0.01, with z along the axis of Vzz. These counts move charge from anions to cations, so they compare only between sites with like neighbours, and to about 0.03 electron. A positive imbalance makes Vzz more positive, but uneven p orbitals, which aren't counted, often outweigh it.", "At Zn1, Zn2 and Zn3, a coarser mesh of k-points may change the gradient by up to a quarter, or by 0.04 × 10²¹ V/m² where it is small.", "The remaining notes are on the crystal's structure and ground state.", "Another structure of this formula, one from OQMD in space group P-62m, lies 8 meV per atom below the crystal."]}, "run_times": {"this_property": ["r²SCAN single point with electric field gradients (12 atoms, 1,200 k-points): 17 s on 16 vCPUs (Intel Xeon).", "r²SCAN single point with electric field gradients (12 atoms, 546 k-points): 53 s on 4 vCPUs (Intel Xeon).", "r²SCAN single point (12 atoms, 528 k-points): 79 s on 4 vCPUs (Intel Xeon).", "Together these used 13 vCPU-minutes."]}}